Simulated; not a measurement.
{"formula": "Ba6Mg7F26", "space_group": "Immm", "property": "surface energy and band edges", "of": {"face": "(1 2 3)", "termination": "F, with 2 F at 0.12 Å, F at 0.27 Å, 2 F at 0.50 Å, MgF5 at 0.76 Å, Mg at 1.00 Å and Ba3Mg2F2 at 1.39 Å beneath it as cut"}, "method": {"name": "r²SCAN on a slab, with HSE06 for the band edges that are marked so", "program": "dft", "known_error": "In our tests on ten faces, ionisation energies were on average 0.4 eV off in HSE06 and 0.8 in r²SCAN, and up to 1.1 and 1.7 too low (MgO), and seven faces' affinities 0.3 and 0.4 eV off on average, and up to 0.9 and 1.2; the surface energy is untested."}, "notes": ["The band edges are the crystal's own, and leave out the face's states in the gap.", "The cut parts a slightly buckled plane of atoms, and a face that ends in the whole plane can have very different values.", "The cut breaks 18.2 Ba–F (2.60 to 3.22 Å) and 6.1 Mg–F (1.96 to 2.24 Å) bonds per nm², for the two new faces together.", "The slab is bare and stoichiometric. A learned potential (PET-OMat) chose its cut and starting positions, from which r²SCAN relaxed it, with its middle held. A reconstruction may have been missed.", "The remaining notes are on the crystal's structure and ground state.", "The gap of a halide in r²SCAN is typically 25 to 35% too narrow, by our tests."], "caution": "Some of these results are doubtful; see the notes after them.", "structure": {"cell": {"a": 5.834, "b": 12.132, "c": 15.038}, "sites": [["Ba", "4i", 0, 0, 0.1468], ["Ba", "8l", 0, 0.2395, 0.351], ["Mg", "2b", 0, 0.5, 0.5], ["Mg", "4f", 0.2532, 0.5, 0], ["Mg", "4g", 0, 0.2323, 0], ["Mg", "4j", 0.5, 0, 0.2789], ["F", "4i", 0, 0, 0.4113], ["F", "4j", 0.5, 0, 0.1303], ["F", "4j", 0.5, 0, 0.4108], ["F", "8l", 0, 0.2193, 0.1274], ["F", "8n", 0.2507, 0.1123, 0], ["F", "8n", 0.2562, 0.3367, 0], ["F", "16o", 0.2322, 0.3865, 0.2421]], "relaxed_in": "r²SCAN", "starting_structure": "a calculated one from the Materials Project", "slab": {"atoms": 234, "thickness_A": 19.3, "surface_cell": {"a": 10.09, "b": 16.83, "gamma": 103.5}}}, "values": {"surface_energy_J_per_m2": 0.6, "ionisation_energy_eV": 8.48, "electron_affinity_eV": 0.42, "ionisation_energy_hse06_eV": 9.53, "electron_affinity_hse06_eV": 0.22, "gap_at_face_eV": 7.09, "filled_surface_states_above_valence_top_eV": 0.32, "empty_surface_states_below_conduction_bottom_eV": 0.66, "tensile_surface_stress_averaged_over_directions_N_per_m": 0.7, "outer_atoms_move_out_from_slab_middle_A": {"F": -0.33}}, "ground_state": {"method": "r²SCAN", "program": "dft", "energy_above_hull_meV_per_atom": 1, "magnetic_order": "none"}, "notes_on_the_results": {"notes": ["Relaxing forms new Mg–F bonds of 1.97 Å in place of severed ones.", "It moves F atoms by up to 1.9 Å, so the values are of a face that has rearranged, and may no longer end as it was cut.", "The lowest of the face's empty states lies only 1.07 eV under the vacuum level, and so may reach well outside the face.", "The gap is wider than any in our tests, so the band edges may be off by more than in those.", "Another cut of this face gives 0.66 J/m²."]}, "run_times": {"this_property": ["The learned potential PET-OMat, first guess at the structure, which DFT may not use (39 atoms): 9 s on 4 vCPUs (Intel Xeon).", "The learned potential PET-OMat, screening and relaxations of candidate slabs, 4 runs: from 3.0 min (at most 128 atoms, 1 face) to 8.1 min (at most 128 atoms, 10 faces) on 16 vCPUs, summing to 22 min.", "r²SCAN relaxation in a fixed cell, 3 runs (cell with vacuum): from 31 s (78 atoms, 6 k-points, 5 steps) to 3.0 min (156 atoms, 2 k-points, 5 steps) on 16 vCPUs, summing to 5.2 min.", "r²SCAN relaxation in a fixed cell (78 atoms, 9 k-points, cell with vacuum, 6 steps): 6 s on one H100 GPU.", "r²SCAN single point, 2 runs (156 atoms, 4 k-points, cell with vacuum): 80 to 83 s each on 16 vCPUs (AMD EPYC).", "r²SCAN single point, 5 runs: from 24 s (39 atoms, 32 k-points) to 1.8 min (78 atoms, 8 k-points, cell with vacuum) on 4 vCPUs, summing to 5.0 min.", "r²SCAN relaxation in a fixed cell, 6 runs (cell with vacuum): from 39 s (117 atoms, 6 k-points, 4 steps) to 2.7 min (234 atoms, 2 k-points, 8 steps) on 16 vCPUs (AMD EPYC), summing to 11 min.", "r²SCAN single point, 12 runs (cell with vacuum): from 30 s (78 atoms, 6 k-points) to 2.5 min (234 atoms, 4 k-points) on 16 vCPUs (AMD EPYC), summing to 15 min.", "r²SCAN single point (78 atoms, 3 k-points, cell with vacuum): 43 s on 4 vCPUs (AMD EPYC).", "r²SCAN single point with band energies, 5 runs (cell with vacuum): from 2.0 min (117 atoms, 8 k-points, bands at 18 k-points) to 9.7 min (234 atoms, 4 k-points, bands at 14 k-points) on 16 vCPUs (AMD EPYC), summing to 28 min.", "r²SCAN single point with band energies, 2 runs (39 atoms, bands at 1 k-point): 20 s (16 k-points) and 30 s (24 k-points) on 4 vCPUs (AMD EPYC).", "HSE06 single point with band energies (39 atoms, 16 k-points, bands at 1 k-point): 52 s on 16 vCPUs (Intel Xeon).", "HSE06 single point, 5 runs (cell with vacuum): from 80 s (78 atoms, 3 k-points) to 6.1 min (156 atoms, 2 k-points) on 16 vCPUs (AMD EPYC), summing to 18 min.", "Together these used 28 vCPU-hours and 6 s of an H100.", "These runs were for 5 cuts of its faces together."]}}